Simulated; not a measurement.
{"formula": "B3S3Br3", "space_group": "P2_1/c", "property": "effective masses", "method": {"name": "r²SCAN+rVV10 without spin–orbit coupling or phonons, as the bare bands' conductivity masses, averaged over each edge's carriers at 300 K", "program": "The DFT code and BoltzTraP2 26.3.1", "known_error": "We have no test on crystals of molecules or on bands as narrow as its electrons', whose masses depend strongly on the functional, and whose real carriers often hop as small polarons."}, "notes": ["A carrier's mass is the harmonic mean over directions.", "The distance to the next band is the least at one k-point, among the states within 0.1 eV of the edge.", "Coordinates of k are in the reciprocal axes of the conventional cell.", "The remaining notes are on the crystal's structure and ground state.", "In a crystal of molecules, the gap in r²SCAN+rVV10 was typically 35 to 45% narrower than by G₀W₀ in our tests."], "values": {"electron_mass_mₑ": 3.3, "electron_masses_by_direction_mₑ": {"along b": 1.8, "at 17° from the normal to the ab plane": 3.6, "at 17° from a": 12}, "electron_density_of_states_mass_mₑ": 3.9, "effective_density_of_conduction_states_at_300_K_per_cm3": 2e+20, "conduction_bottom_at": "zone-boundary point k = (0, 0.5, 0.5)", "distance_to_the_next_conduction_band_eV": 0.0, "hole_mass_mₑ": 2.7, "hole_masses_by_direction_mₑ": {"at 8° from a": 1.4, "at 8° from the normal to the ab plane": 3.8, "along b": 6.4}, "hole_density_of_states_mass_mₑ": 2.7, "effective_density_of_valence_states_at_300_K_per_cm3": 1.1e+20, "valence_top_at": "zone-boundary point k = (0.5, 0, 0)", "distance_to_the_next_valence_band_eV": 0.0}, "structure": {"cell": {"a": 13.724, "b": 4.012, "c": 17.821, "beta": 115.58}, "sites": [["B", "4e", 0.1215, 0.2098, 0.1664], ["B", "4e", 0.2612, 0.0294, 0.5941], ["B", "4e", 0.3345, 0.0218, 0.7746], ["S", "4e", 0.132, 0.2157, 0.5707], ["S", "4e", 0.2155, 0.2171, 0.7731], ["S", "4e", 0.3704, 0.588, 0.1919], ["Br", "4e", 0.012, 0.508, 0.3477], ["Br", "4e", 0.2869, 0.5596, -0.0017], ["Br", "4e", 0.4429, 0.5834, 0.3841]], "relaxed_in": "r²SCAN+rVV10", "starting_structure": "a measured one from the Crystallography Open Database"}, "ground_state": {"method": "r²SCAN+rVV10", "program": "dft", "energy_above_hull_meV_per_atom": 0, "magnetic_order": "none"}, "notes_on_the_results": {"notes": ["Two bands meet at the conduction bottom, to within 5 meV.", "The remaining notes are on the crystal's structure and ground state.", "Its volume ends 6% smaller than in the measured structure from which it began. The calculation leaves out thermal and zero-point expansion."]}, "run_times": {"this_property": ["r²SCAN+rVV10 single point with band energies, 6 runs (36 atoms, 18 k-points): from 14 s (bands at 21 k-points) to 87 s (bands at 320 k-points) on 16 vCPUs (AMD EPYC), summing to 4.7 min.", "BoltzTraP2, band interpolation and Boltzmann transport (36 atoms, 22 bands, 407 irreducible k-points): 13 s on 4 vCPUs (AMD EPYC).", "Together these used 75 vCPU-minutes."]}}